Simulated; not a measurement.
{"series": "The Σ33 (225)[1-10] symmetric tilt boundary in bcc crystals", "what_changes": "the crystal", "about": "These values are gathered from the members' own records, and the series may have further members that aren't given here. A pair of members is compared in the methods that have both. The methods disagree on it if two put it in opposite orders, each by more than any stated margin, and it's otherwise too close to tell if one is within that margin. Signs are counted likewise. A percentage is null where the mean size is within the margin. Agreement between methods doesn't show that they're right.", "quantities": [{"quantity": "the boundary's energy, in J/m²", "methods_and_checks": ["DFT at 0 K in the DFT code, on the lowest form that a search with potentials found, but for any that was set aside. r²SCAN relaxed it, and PBEsol and RPBE are single points, scaled to their own bulk volumes. The parted faces keep the boundary's repeat, with no larger reconstruction, and may keep part of the boundary. This sort missed its lab check, of clean boundaries in metals. The median of three of our higher-energy boundaries stood for a polycrystal. The energies were measured hot, and ours are at 0 K. Works of separation are unchecked."], "members": [{"member": "Mo", "r²SCAN": 1.783, "PBEsol": 1.716, "RPBE": 1.58}, {"member": "Ta", "note": "The grains are distorted even in their middles (an atom's neighbours lie up to 0.20 Å from their places), so the two boundaries interact. ", "r²SCAN": 1.021, "PBEsol": 1.063, "RPBE": 0.956}], "agreement": {"margin": 0.02, "all methods": {"on_each_member's_sign": {"agree": 2, "disagree": 0}, "on_each_pair's_order": {"agree": 1, "disagree": 0}}, "PBEsol against r²SCAN": {"on_each_member's_sign": {"agree": 2, "disagree": 0}, "on_each_pair's_order": {"agree": 1, "disagree": 0}, "mean_difference": -0.0125, "mean_absolute_difference_as_percent_of_the_mean_size": 3.9, "mean_absolute_difference_in_changes_between_members_as_percent_of_their_mean_size": 14.3}, "RPBE against r²SCAN": {"on_each_member's_sign": {"agree": 2, "disagree": 0}, "on_each_pair's_order": {"agree": 1, "disagree": 0}, "mean_difference": -0.134, "mean_absolute_difference_as_percent_of_the_mean_size": 9.6, "mean_absolute_difference_in_changes_between_members_as_percent_of_their_mean_size": 18.1}}}, {"quantity": "the work of separation, in J/m²", "methods_and_checks": ["DFT at 0 K in the DFT code, on the lowest form that a search with potentials found, but for any that was set aside. r²SCAN relaxed it, and PBEsol and RPBE are single points, scaled to their own bulk volumes. The parted faces keep the boundary's repeat, with no larger reconstruction, and may keep part of the boundary. This sort missed its lab check, of clean boundaries in metals. The median of three of our higher-energy boundaries stood for a polycrystal. The energies were measured hot, and ours are at 0 K. Works of separation are unchecked."], "members": [{"member": "Mo", "r²SCAN": 4.74, "PBEsol": 5.06, "RPBE": 4.1}, {"member": "Ta", "note": "The grains are distorted even in their middles (an atom's neighbours lie up to 0.20 Å from their places), so the two boundaries interact. ", "r²SCAN": 4.86, "PBEsol": 4.94, "RPBE": 4.18}], "agreement": {"margin": 0.04, "all methods": {"on_each_member's_sign": {"agree": 2, "disagree": 0}, "on_each_pair's_order": {"agree": 0, "disagree": 1}}, "PBEsol against r²SCAN": {"on_each_member's_sign": {"agree": 2, "disagree": 0}, "on_each_pair's_order": {"agree": 0, "disagree": 1}, "mean_difference": 0.2, "mean_absolute_difference_as_percent_of_the_mean_size": 4.2, "mean_absolute_difference_in_changes_between_members_as_percent_of_their_mean_size": 200.0}, "RPBE against r²SCAN": {"on_each_member's_sign": {"agree": 2, "disagree": 0}, "on_each_pair's_order": {"agree": 1, "disagree": 0}, "mean_difference": -0.66, "mean_absolute_difference_as_percent_of_the_mean_size": 13.8, "mean_absolute_difference_in_changes_between_members_as_percent_of_their_mean_size": 33.3}}}, {"quantity": "the excess volume, in Å³/Å²", "methods_and_checks": ["DFT at 0 K in the DFT code, on the lowest form that a search with potentials found, but for any that was set aside. r²SCAN relaxed it, and PBEsol and RPBE are single points, scaled to their own bulk volumes. The parted faces keep the boundary's repeat, with no larger reconstruction, and may keep part of the boundary. This sort missed its lab check, of clean boundaries in metals. The median of three of our higher-energy boundaries stood for a polycrystal. The energies were measured hot, and ours are at 0 K. Works of separation are unchecked."], "members": [{"member": "Mo", "r²SCAN": 0.24}, {"member": "Ta", "note": "The grains are distorted even in their middles (an atom's neighbours lie up to 0.20 Å from their places), so the two boundaries interact. ", "r²SCAN": 0.21}]}]}